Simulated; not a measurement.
{"material": "amorphous Ge₃₆As₂₀Se₄₄", "nominal_atomic_percent": {"As": 20.0, "Ge": 36.0, "Se": 44.0}, "how_its_cells_were_made": "A learned potential (a NEP) cooled 6 melts of about 100 atoms (starting temperature 1200 K) at 0.7 K/ps, under 0.3 GPa, and another, PET-MAD, annealed them. VASP, in r²SCAN+rVV10 without spin, then relaxed each glass's atoms and volume at 0 K. The melts were cooled under a load, which was chosen to bring six trial glasses near their measured densities. So fast a quench leaves more disorder than a real glass has, and the composition may really crystallise or unmix.", "cell": "Number 2 of 6. One cell's values scatter about the glass's.", "atoms_in_the_cell": {"As": 20, "Ge": 36, "Se": 44}, "structure": {"method": "A learned potential's quench, last relaxed in r²SCAN+rVV10 by our DFT code.", "cubic_cell_side_angstrom": 14.024, "positions_angstrom": {"As": [[13.47, 3.24, 9.38], [1.66, 12.35, 6.46], [4.68, 10.55, 5.89], [12.35, 8.57, 11.09], [7.41, 0.28, 0.52], [7.1, 10.88, 6.55], [7.0, 3.85, 6.14], [3.72, 11.86, 7.77], [4.81, 12.58, 4.48], [0.55, 8.59, 5.71], [6.46, 5.18, 9.75], [0.94, 0.0, 8.14], [5.64, 7.18, 10.98], [0.33, 10.46, 7.36], [3.7, 2.3, 8.65], [8.67, 0.62, 7.2], [5.85, 5.69, 7.43], [9.59, 0.4, 13.32], [9.97, 5.23, 10.07], [6.77, 9.32, 8.5]], "Ge": [[12.61, 3.24, 11.75], [12.87, 0.76, 7.06], [8.06, 12.2, 1.77], [5.19, 4.24, 1.76], [6.57, 12.05, 10.04], [7.08, 2.49, 1.92], [0.55, 13.83, 11.77], [8.93, 9.68, 9.59], [10.06, 7.24, 2.11], [3.07, 12.54, 2.7], [2.79, 3.92, 0.66], [3.38, 7.32, 10.05], [12.15, 5.33, 9.0], [3.59, 0.07, 9.88], [7.55, 8.91, 5.15], [4.37, 4.02, 10.2], [5.65, 13.39, 12.95], [5.26, 2.2, 6.77], [3.0, 4.28, 4.47], [5.01, 5.8, 12.97], [11.39, 1.01, 4.28], [8.91, 0.63, 4.71], [10.79, 2.54, 0.78], [3.28, 13.86, 13.54], [9.86, 11.95, 12.66], [12.0, 4.81, 0.72], [10.02, 7.43, 6.91], [7.5, 7.4, 7.11], [10.55, 7.01, 11.62], [12.57, 9.4, 13.6], [1.68, 2.79, 7.07], [2.39, 9.94, 8.59], [5.95, 11.28, 2.68], [10.11, 3.56, 12.05], [8.69, 10.26, 0.15], [0.64, 9.99, 2.78]], "Se": [[9.11, 12.37, 3.95], [1.46, 4.27, 2.76], [11.69, 5.76, 6.67], [10.89, 9.13, 8.4], [6.65, 5.82, 0.64], [5.08, 3.41, 12.38], [2.32, 9.28, 10.9], [12.24, 11.69, 12.75], [11.77, 13.11, 5.77], [9.88, 8.54, 4.78], [6.74, 1.29, 3.95], [12.98, 2.45, 5.39], [12.88, 9.46, 4.21], [4.07, 11.0, 1.15], [9.19, 12.01, 10.17], [6.11, 11.16, 12.33], [6.33, 0.12, 7.25], [3.48, 7.98, 7.75], [5.09, 5.25, 3.96], [12.03, 0.78, 2.06], [12.88, 1.06, 12.82], [11.7, 1.64, 8.94], [0.72, 12.36, 2.79], [2.31, 5.21, 10.29], [13.68, 7.03, 9.84], [13.74, 4.9, 13.1], [8.65, 2.96, 7.69], [2.39, 1.42, 11.79], [10.86, 9.58, 1.33], [13.92, 12.63, 9.8], [9.11, 1.44, 11.25], [1.65, 12.2, 13.1], [10.03, 6.02, 13.75], [6.35, 8.93, 3.11], [2.18, 5.12, 6.5], [6.0, 0.42, 10.78], [8.7, 8.52, 11.68], [12.32, 6.3, 2.53], [0.67, 8.99, 0.63], [3.42, 1.9, 5.16], [9.2, 3.53, 2.31], [2.98, 6.34, 13.99], [2.36, 9.02, 4.11], [3.27, 0.75, 1.72]]}}, "density": {"method": "The volume that VASP's r²SCAN+rVV10 gave after the learned potential's quench.", "known_error": "It was about 4% under the measured density in 32 chalcogenide glasses and films.", "g_per_cm3": 4.57}, "thermal_conductivity": {"method": "Calculated by the harmonic theory of Allen and Feldman, in r²SCAN+rVV10 without spin, by our plane-wave PAW DFT code. That relaxed the cell's atoms again at its volume, to 0.003 eV/Å, and found its force constants by perturbation theory, at 300 eV and Γ. They were interpolated to 4×4×4 wavevectors. The long-ranged forces of the Born charges are left out in this cell, and the levels there are smeared by 0.05 eV. A mode's diffusivity sums its couplings to the others by the heat flux, and we gave that sum's delta function a Gaussian's standard deviation of 0.44 meV, which is four spacings of the lower half of the modes. The modes have Bose–Einstein statistics, and the structure is frozen at every temperature. Anharmonicity, the long free paths of sound waves, any electrons' heat and a film's interfaces are left out.", "known_error": "It usually reads low, and it failed its check on changes. For about 35 chalcogenide glasses and films at room temperature, it gave a median of about 0.75 of the measured value, and 0.6 to 1.15 for eight in ten. Most bulk selenides read about 0.7, as did Ge₂Sb₂Te₅, the best-measured film, while one laboratory's films and two Te-rich glasses mostly read high. It followed the changes among bulk Ge–Ga–Se glasses, but among like tellurides it did worse than assuming none. Other temperatures are unchecked, and many such glasses soften or crystallise below 600 K.", "at_300_k_w_per_m_k": 0.183, "along_x_y_and_z_at_300_k_w_per_m_k": [0.16, 0.16, 0.228], "by_temperature_w_per_m_k": {"100 K": 0.162, "150 K": 0.174, "200 K": 0.179, "250 K": 0.181, "300 K": 0.183, "400 K": 0.184, "500 K": 0.185, "600 K": 0.185}, "notes_on_the_results": {"cautions": ["Its response to a field was very uneven, or off by over 10% by the program's estimate, so it was run again without the field."]}}, "run_times": ["r²SCAN+rVV10 relaxation, perturbation theory with a field and Allen–Feldman sums in our DFT code (100 atoms): 925 s on 16 vCPUs (AMD EPYC).", "r²SCAN+rVV10 relaxation, perturbation theory and Allen–Feldman sums in our DFT code (100 atoms): 791 s on 16 vCPUs (AMD EPYC)."]}